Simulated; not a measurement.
{"formula": "NiICl4", "space_group": "C2/c", "property": "magnetic ground state among collinear orders", "method": {"name": "r²SCAN+U+rVV10 (U = 2.4 eV on Ni)", "program": "dft", "known_error": "On oxides and halides with a U in our tests, it told rightly whether a magnet has a net moment or is an antiferromagnet in 158 of 184, missed measured ordered moments by 0.3 μB on average, and gave an order to 10 of 11 that really have none. Its competing phases and elements may have used any of our builds. Put on one zero, their energies agreed within 0.13 meV per atom in nine of ten, but about one magnetic run in fifty ended in another state."}, "notes": ["The moments are spins alone, and a site's is that within a sphere whose radius is about 0.4 of its atom's shortest bond.", "A label such as Cl2 counts that element's sites, in the structure's order.", "The values with spin–orbit coupling rest on a further run, with no atom moved and the spins started along c. All the others leave it out.", "The polarisation is averaged over about 0.1 eV."], "caution": "Some of these results are doubtful; see the notes after them.", "structure": {"cell": {"a": 8.031, "b": 14.614, "c": 6.099, "beta": 118.09}, "sites": [["Ni", "4e", 0, 0.0502, 0.25], ["I", "4e", 0, 0.6616, 0.25], ["Cl", "8f", 0.1917, 0.0546, 0.6823], ["Cl", "8f", 0.1834, 0.1814, 0.222]], "relaxed_in": "r²SCAN+U+rVV10 (U = 2.4 eV on Ni)", "starting_structure": "a calculated one from the Alexandria database"}, "values": {"magnetic_order": "ferromagnetic", "kind_of_order_is_decided_in_this_method": true, "net_moment_μB_per_formula_unit": 1.0, "magnetisation_T": 0.074, "site_moments_μB": {"Ni": 1.58, "I": -0.25, "Cl2": -0.08}, "spin_polarisation_at_fermi_level_percent": 97, "whole_band_gap_of_the_insulating_spin_eV": 2.16, "with_spin_orbit": {"sizes_of_spin_moments_μB": {"Ni": 1.59, "I": 0.21}, "net_spin_moment_μB_per_formula_unit": 1.15}, "without_it_on_the_same_k_points": {"sizes_of_spin_moments_μB": {"Ni": 1.58, "I": 0.25}, "net_spin_moment_μB_per_formula_unit": 1.0}, "list_of_orders": [{"order": "parallel spins", "energy_meV_per_magnetic_atom": 0}, {"order": "spins opposed in all of the Ni–Ni pairs at 3.38 Å and none at 6.93 Å", "energy_meV_per_magnetic_atom": 13.8}, {"order": "spins opposed in none of the Ni–Ni pairs at 3.38 Å and 1/4 at 6.93 Å", "energy_meV_per_magnetic_atom": 37}, {"order": "spins opposed in half of the Ni–Ni pairs at 3.38 Å and all at 6.93 Å", "energy_meV_per_magnetic_atom": 48}]}, "ground_state": {"method": "r²SCAN+U+rVV10", "program": "dft", "energy_above_hull_meV_per_atom": 126}, "notes_on_the_results": {"notes": ["By their coarse meshes of k-points, the list's energies can be several meV off.", "This is the lowest state found from 16 collinear starts. The list's distances and energies, per Ni, are from rougher runs with fewer k-points, on the structure relaxed from parallel spins. With the two compared states relaxed and with the full k-points, the best other state lies 13.6 meV per Ni higher. The list leaves out further states, from +57 up.", "The electrons with a U may settle in several states, and this is the lowest that a search found in this cell.", "It is a half-metal, with its gap in the minority spin.", "The crystal comes out as a metal with its U, which suits insulators: a U favours moments, and an order of charges or orbitals that would open a gap can be missed.", "Spin–orbit coupling takes the ground state's density of states at the Fermi level from 0.17 to 0.25 per eV per atom."]}}